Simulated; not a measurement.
{"formula": "Al2TiBr8", "space_group": "C2/c", "property": "altermagnetism and spin splitting", "method": {"name": "r²SCAN+U+rVV10 (U = 1.4 eV on Ti)", "program": "dft", "known_error": "Its classing of a given order agreed with a second analysis for all 137 antiferromagnets in our tests, so it is as sure as the calculated order and structure."}, "notes": ["These values belong to the calculated collinear order, which may well not be the real one, and another order would have others.", "The remaining notes are on the crystal's structure and ground state.", "In our tests on five chlorides and bromides, the gap in r²SCAN with a U was up to 1.5 eV too narrow.", "r²SCAN+U+rVV10 can choose the wrong magnetic order, or give one to a crystal that really has none."], "structure": {"cell": {"a": 18.126, "b": 7.93, "c": 12.481, "beta": 131.56}, "sites": [["Al", "8f", 0.0896, 0.2552, 0.0332], ["Ti", "4e", 0, 1.0095, 0.25], ["Br", "8f", 0.0709, 0.2396, 0.6887], ["Br", "8f", 0.0896, 0.2594, 0.2209], ["Br", "8f", 0.1597, 0.0066, 0.0347], ["Br", "8f", 0.1692, 0.4878, 0.0515]], "relaxed_in": "r²SCAN+U+rVV10 (U = 1.4 eV on Ti)", "starting_structure": "a calculated one from the Materials Project"}, "values": {"is_altermagnet": false, "largest_spin_moment_within_a_sphere_μB": 1.63}, "ground_state": {"method": "r²SCAN+U+rVV10", "program": "dft", "energy_above_hull_meV_per_atom": 0, "magnetic_order": "antiferromagnetic"}, "notes_on_the_results": {"notes": ["In the calculated order, spins are opposed in all of the Ti–Ti pairs at 6.24 Å and in all at 7.78 Å. The real crystal's pattern can be another.", "It isn't an altermagnet, since an inversion takes one spin's atoms to the other's, which makes the two spins' bands the same at every k-point. None of the orders that were searched is one."]}}